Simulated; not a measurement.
{"subject": "Diffusion of Zr in place of Al, with one Al vacancy, along the (211) twin boundary of CuAl2 (θ phase)", "series": ["Vacancies, alone or with a guest, diffusing along the (211) twin boundary of CuAl2 (θ phase), in which the moving element changes", "Diffusion of Zr in place of Al, with one Al vacancy, along grain boundaries of CuAl2 (θ phase), in which the boundary changes"], "method": "Plane-wave PAW r²SCAN, at a cutoff of 450 eV, with no spin–orbit coupling, zero-point energy, tunnelling or entropy. The periodic cell has 144 sites and one defect, 8.4 Å from its images. Its size is fixed, as are the atoms at its second boundary, 14.1 Å away. The perfect crystal's cell has 96 sites, and meshes that are about as dense. A learned potential proposed the defect's forms and the hops between them, some of several atoms at once, within about 4.5 Å of the boundary. An optimiser of ours then relaxed on r²SCAN's forces the forms that might be lowest, and the forms and saddles of the lowest routes, aiming at 0.03 eV/Å, on 5 k-points and with a Gaussian smearing of 0.25 eV. Those runs had no spin. It passed by those of the host's hops that the potential, corrected by the case's DFT results, put about 0.3 eV or more under their route's top. Hops in which atoms pass from site to site in a ring round the cell, or that take an antisite about half its width from the rest of the defect, were left out. Each relaxed hop was traced from end to end, in steps that move no atom by more than about 1 Å, so a short one may have no points but its ends and its top. No frequencies were calculated. Each energy is a single point on 27 k-points, with a search for lower electronic states, extrapolated from a smearing of 0.15 eV. There the program solves a few k-points and interpolates to the rest, and the search's trials take a coarser mesh. The other methods are such single points on r²SCAN's deciding structures, on 27 k-points, scaled to their own volume of CuAl2: PBEsol (360 eV, lengths × 1.0011) and RPBE (360 eV, lengths × 1.0199). Lengths, charges and moments are r²SCAN's. A route is a chain of hops that carries Zr on without end, at least partly along the named direction, and its migration barrier is its highest point over that defect's lowest form. A guest and its vacancy or extra atom travel together, within about half the cell's width, so routes on which they part are left out. Of the host's atoms only Al was sent from site to site, so forms and routes with antisites weren't sought, though any that turned up count. They could raise or lower the barrier. Each migration barrier counts from the lowest state in its own cell, so where the boundary binds the mover it can have a higher one than the crystal and still carry more.", "known_errors": "In random cases without a gap, a second search, twice as hard and on another potential, changed the easiest direction's value by 0.03 eV on average (2% of the mean value), and by over 0.1 eV in 4 of 32, and the other direction's by 0.02 eV on average (1% of the mean value), and by over 0.1 eV in 3 of 32. In tests, mostly of metals' grain boundaries, a new search in a cell of about twice the area changed the easiest direction's value by 0.15 eV on average (8% of the mean value), and by over 0.1 eV in 7 of 12, and the other direction's by 0.13 eV on average (6% of the mean value), and by over 0.1 eV in 3 of 11. One ordered boundary or interface at 0 K isn't a real one, which is more disordered and has many routes. ", "lab_check": "Too few measurements could be compared to pass or fail our migration barriers in conducting compounds. The mean error of r²SCAN was 1.56 eV for 3 loosely measured activation energies of guests in films of TiN (205% of their size, with all of ours too high). Such measurements disagree widely, and a film may have open gaps between its grains.", "clean_boundary": {"method": "r²SCAN", "crystal": "θ phase", "disorientation_deg": 68.16, "energy_J_m2": 0.283, "excess_volume_A": -0.0, "work_of_separation_J_m2": 2.2, "roomiest_hole_radius_A": 2.11, "roomiest_hole_radius_in_the_bulk_A": 1.85, "repeat_in_coincidence_cells": 1, "found_by": "A search of 873 trials on interatomic potentials, ranked by the learned PET-MAD, varied the grains' slide, the boundary's number of atoms and its repeat, at the crystal's composition. r²SCAN relaxed the lowest candidates, and this is the lowest of those that ended soundly, or the simplest that ties with it."}, "doubts": ["At the boundary a lone Al vacancy's lowest form has antisites in r²SCAN. Those weren't sought systematically beside the guest, so the pair may be only metastable, and its values don't compare with that vacancy's."], "in_the_perfect_crystal": [{"defect": "Zr in place of Al, with one Al vacancy", "searched": {"PET-MAD": {"starts": 122, "forms": 27, "paths": 54}, "r²SCAN": {"forms": 5, "paths": 5, "further_tops_looked_at": 2}}, "forms": [{"form": "A", "Zr": {"neighbours_A": {"Al": [2.86, 2.87, 2.87, 2.87, 2.99, 2.99, 3.53, 3.53, 3.55, 3.55], "Cu": [3.18, 3.18, 3.18, 3.18, 3.18, 3.18, 3.18, 3.19]}, "next_atom_beyond_those_A": 4.4, "Voronoi_volume_A3": 19.9, "from_the_nearest_Al_site_A": 1.35, "Bader_charge_e": 1.29}, "emptiest_Al_site_before_it_was_emptied": {"neighbours_A": {"Cu": [2.56, 2.56, 2.56, 2.56], "Al": [2.7, 2.85, 2.85, 3.07, 3.07, 3.07, 3.07, 3.19, 3.19, 3.19, 3.19]}, "next_atom_beyond_those_A": 4.24, "Voronoi_volume_A3": 15.6}, "nearest_atom_to_that_site_now_A": 1.35, "Zr_to_that_A": 1.35, "over_the_lowest_form_eV": {"r²SCAN": 0.0}}, {"form": "B", "Zr": {"neighbours_A": {"Cu": [2.67, 2.68, 2.75, 2.76], "Al": [2.86, 2.95, 2.95, 2.95, 3.11, 3.11, 3.16, 3.17, 3.21, 3.22]}, "next_atom_beyond_those_A": 4.11, "Voronoi_volume_A3": 18.2, "from_the_nearest_Al_site_A": 0.17, "Bader_charge_e": 1.27}, "emptiest_Al_site_before_it_was_emptied": {"neighbours_A": {"Cu": [2.56, 2.56, 2.56, 2.56], "Al": [2.7, 2.85, 2.85, 3.07, 3.07, 3.07, 3.07, 3.19, 3.19, 3.19, 3.19]}, "next_atom_beyond_those_A": 4.24, "Voronoi_volume_A3": 15.6}, "nearest_atom_to_that_site_now_A": 2.58, "Zr_to_that_A": 2.7, "over_the_lowest_form_eV": {"r²SCAN": 1.37}}, {"form": "C", "Zr": {"neighbours_A": {"Cu": [2.8, 2.81, 2.81, 2.82], "Al": [2.83, 2.91, 2.91, 2.96, 2.96, 3.05, 3.09, 3.09]}, "next_atom_beyond_those_A": 3.55, "Voronoi_volume_A3": 18.3, "from_the_nearest_Al_site_A": 0.47}, "emptiest_Al_site_before_it_was_emptied": {"neighbours_A": {"Cu": [2.56, 2.56, 2.56, 2.56], "Al": [2.7, 2.85, 2.85, 3.07, 3.07, 3.07, 3.07, 3.19, 3.19, 3.19, 3.19]}, "next_atom_beyond_those_A": 4.24, "Voronoi_volume_A3": 15.6}, "nearest_atom_to_that_site_now_A": 2.59, "Zr_to_that_A": 3.1, "over_the_lowest_form_eV": {"r²SCAN": 1.4}}], "main_hops": [{"hop": 1, "between_forms": ["C", "one that isn't listed"], "atoms_that_move_A": [["Al", 2.84]], "Al_at_the_top": {"neighbours_A": {"Al": [2.79, 2.79, 2.8, 2.81, 2.94, 2.95], "Cu": [3.16, 3.18, 3.21, 3.22, 3.22, 3.23, 3.23, 3.24]}, "next_atom_beyond_those_A": 3.65, "Voronoi_volume_A3": 20.0}, "top_over_the_lowest_form_eV": {"r²SCAN": 1.92}}, {"hop": 2, "between_forms": ["B", "C"], "atoms_that_move_A": [["Zr", 2.96]], "Zr_at_the_top": {"neighbours_A": {"Cu": [2.54, 2.54]}, "next_atom_beyond_those_A": 2.85, "Voronoi_volume_A3": 19.3, "Bader_charge_e": 1.28}, "top_over_its_two_ends_eV": {"r²SCAN": [0.66, 0.63]}, "top_over_the_lowest_form_eV": {"r²SCAN": 2.03}}], "lowest_route_in_any_direction": {"hops_in_a_repeat": 12, "repeat_A": 4.8, "highest_hop": 2, "migration_barrier_eV": {"r²SCAN": 2.03, "PBEsol": 1.82, "RPBE": 1.73}}}], "at_the_boundary": [{"defect": "Zr in place of Al, with one Al vacancy", "searched": {"PET-MAD": {"starts": 700, "forms": 304, "paths": 397}, "r²SCAN": {"forms": 18, "paths": 11, "further_tops_looked_at": 1}}, "forms": [{"form": "A", "Zr": {"height_A": 2.49, "neighbours_A": {"Al": [2.85, 2.86, 2.87, 2.88, 2.97, 2.98, 3.32, 3.43, 3.53, 3.55], "Cu": [3.08, 3.17, 3.18, 3.18, 3.18, 3.2, 3.21, 3.21]}, "next_atom_beyond_those_A": 3.81, "Voronoi_volume_A3": 19.4, "from_the_nearest_Al_site_A": 1.2}, "emptiest_Al_site_before_it_was_emptied": {"height_A": 3.68, "neighbours_A": {"Cu": [2.53, 2.53, 2.54, 2.56], "Al": [2.64, 2.81, 2.82, 3.04, 3.07, 3.08, 3.09, 3.1, 3.11, 3.25, 3.26]}, "next_atom_beyond_those_A": 4.22, "Voronoi_volume_A3": 15.2}, "nearest_atom_to_that_site_now_A": 1.44, "Zr_to_that_A": 1.44, "over_the_lowest_form_eV": {"r²SCAN": 0.0}}, {"form": "B", "Zr": {"height_A": 2.35, "neighbours_A": {"Al": [2.86, 2.88, 2.91, 2.91, 2.99, 3.03, 3.3, 3.37, 3.4, 3.69], "Cu": [2.98, 3.09, 3.09, 3.09, 3.1, 3.12, 3.44]}, "next_atom_beyond_those_A": 4.23, "Voronoi_volume_A3": 19.5, "from_the_nearest_Al_site_A": 1.12}, "emptiest_Al_site_before_it_was_emptied": {"height_A": 1.02, "neighbours_A": {"Cu": [2.46, 2.5, 2.55, 3.09], "Al": [2.7, 2.75, 2.9, 2.91, 2.98]}, "next_atom_beyond_those_A": 3.12, "Voronoi_volume_A3": 16.0}, "nearest_atom_to_that_site_now_A": 1.66, "Zr_to_that_A": 1.66, "over_the_lowest_form_eV": {"r²SCAN": 0.05}}, {"form": "C", "Zr": {"height_A": 0.3, "neighbours_A": {"Cu": [2.69, 2.83, 3.11, 3.21, 3.32], "Al": [2.78, 2.82, 2.83, 2.98, 3.12, 3.14, 3.15, 3.33]}, "next_atom_beyond_those_A": 3.61, "Voronoi_volume_A3": 19.3, "from_the_nearest_Al_site_A": 1.03, "Bader_charge_e": 1.2}, "emptiest_Al_site_before_it_was_emptied": {"height_A": 1.02, "neighbours_A": {"Cu": [2.45, 2.49, 2.52], "Al": [2.7, 2.73, 2.74, 2.8, 2.94, 2.98, 3.04, 3.07]}, "next_atom_beyond_those_A": 3.17, "Voronoi_volume_A3": 15.2}, "nearest_atom_to_that_site_now_A": 1.78, "Zr_to_that_A": 1.78, "over_the_lowest_form_eV": {"r²SCAN": 1.03}}, {"form": "D", "Zr": {"height_A": 0.91, "neighbours_A": {"Cu": [2.74, 2.83, 3.19, 3.29], "Al": [2.78, 2.83, 2.87, 2.87, 2.9, 2.94, 3.03, 3.05, 3.25]}, "next_atom_beyond_those_A": 3.57, "Voronoi_volume_A3": 17.9, "from_the_nearest_Al_site_A": 0.8}, "emptiest_Al_site_before_it_was_emptied": {"height_A": 1.32, "neighbours_A": {"Cu": [2.46, 2.49, 2.55, 2.56], "Al": [2.63, 2.86, 2.87, 3.06, 3.06, 3.07, 3.09]}, "next_atom_beyond_those_A": 3.13, "Voronoi_volume_A3": 15.5}, "nearest_atom_to_that_site_now_A": 2.13, "Zr_to_that_A": 4.46, "host_atoms_well_off_their_sites": 1, "over_the_lowest_form_eV": {"r²SCAN": 1.47}}], "main_hops": [{"hop": 1, "between_forms": ["one that isn't listed", "one that isn't listed"], "atoms_that_move_A": [["Al", 2.29]], "Al_at_the_top": {"height_A": 1.37, "neighbours_A": {"Cu": [2.34, 2.34]}, "next_atom_beyond_those_A": 2.71, "Voronoi_volume_A3": 18.6, "Bader_charge_e": 1.15}, "top_over_the_lowest_form_eV": {"r²SCAN": 1.92}}, {"hop": 2, "between_forms": ["one that isn't listed", "one that isn't listed"], "atoms_that_move_A": [["Al", 3.06]], "Al_at_the_top": {"height_A": 1.19, "neighbours_A": {"Cu": [2.38, 2.8, 3.11, 3.12], "Al": [2.57, 2.63, 2.66, 2.79, 2.95], "Zr": [2.8]}, "next_atom_beyond_those_A": 3.48, "Voronoi_volume_A3": 17.7}, "top_over_the_lowest_form_eV": {"r²SCAN": 1.95}}, {"hop": 3, "between_forms": ["one that isn't listed", "C"], "atoms_that_move_A": [["Al", 2.98]], "Al_at_the_top": {"height_A": 1.91, "neighbours_A": {"Cu": [2.41, 2.49, 3.01], "Al": [2.54, 2.6, 2.84, 2.88, 3.01], "Zr": [2.88]}, "next_atom_beyond_those_A": 3.14, "Voronoi_volume_A3": 16.8}, "top_over_the_lowest_form_eV": {"r²SCAN": 1.96}}, {"hop": 4, "between_forms": ["D", "C"], "atoms_that_move_A": [["Al", 2.87], ["Zr", 1.3], ["Al", 1.04]], "Zr_at_the_top": {"height_A": 0.81, "neighbours_A": {"Cu": [2.7, 2.82, 3.06, 3.09], "Al": [2.76, 2.82, 2.87, 2.88, 2.92, 3.04, 3.07, 3.09, 3.16, 3.45]}, "next_atom_beyond_those_A": 3.9, "Voronoi_volume_A3": 17.6}, "top_over_its_two_ends_eV": {"r²SCAN": [0.54, 0.97]}, "top_over_the_lowest_form_eV": {"r²SCAN": 2.01}}], "lowest_route_along_[01-1]": {"hops_in_a_repeat": 14, "repeat_A": {"[01-1]": 0.84, "normal to [01-1]": 4.8}, "highest_hop": 4, "migration_barrier_eV": {"r²SCAN": 2.01, "PBEsol": 1.88, "RPBE": 1.62}}, "lowest_route_along_the_normal_to_[01-1]": {"hops_in_a_repeat": 14, "repeat_A": {"[01-1]": 0.84, "normal to [01-1]": 4.8}, "highest_hop": 4, "migration_barrier_eV": {"r²SCAN": 2.01, "PBEsol": 1.88, "RPBE": 1.62}}}], "result": {"in the perfect crystal": {"migration_barrier_eV": {"r²SCAN": 2.03, "PBEsol": 1.82, "RPBE": 1.73}}, "along [01-1]": {"migration_barrier_eV": {"r²SCAN": 2.01, "PBEsol": 1.88, "RPBE": 1.62}}, "along the normal to [01-1]": {"migration_barrier_eV": {"r²SCAN": 2.01, "PBEsol": 1.88, "RPBE": 1.62}}, "segregation_energy_eV_negative_if_bound": {"r²SCAN": -0.24, "PBEsol": -0.26, "RPBE": -0.24}, "easiest_top_over_the_lowest_state_in_the_perfect_crystal_eV": {"r²SCAN": 1.76, "PBEsol": 1.62, "RPBE": 1.39}, "easiest_direction_less_the_perfect_crystal_eV": {"r²SCAN": -0.03, "PBEsol": 0.06, "RPBE": -0.1}, "agreement": "The methods disagree on the sign. In RPBE the migration barrier is lower along the boundary. In PBEsol the migration barrier is higher along the boundary. In r²SCAN the difference is within 0.05 eV of zero. They span 0.16 eV, or 160% of the largest.", "with_the_segregation_energy_counted": {"about": "That difference plus the segregation energy is the change in the activation energy of the flux that this defect carries, while it's dilute and in equilibrium with the perfect crystal. A strongly bound one soon fills its sites, and then gains less. Another defect may carry more.", "easiest_direction_less_the_perfect_crystal_eV": {"r²SCAN": -0.27, "PBEsol": -0.2, "RPBE": -0.34}, "agreement": "The methods agree on the sign. In r²SCAN, PBEsol and RPBE that flux has a lower activation energy along the boundary. They span 0.14 eV, or 41% of the largest."}, "log10_rates": {"about": "The common logarithm of (kT/h) exp(−E/kT), per second, with that migration barrier as E. The prefactor is assumed, and entropies and correlation are left out, so it may be off by a few powers of ten. It's for a defect that is already there.", "at_100_C": {"easiest direction": {"r²SCAN": -14.3, "PBEsol": -12.5, "RPBE": -9.0, "spread": 5.3}, "perfect crystal": {"r²SCAN": -14.5, "PBEsol": -11.7, "RPBE": -10.5, "spread": 4.0}}, "at_400_C": {"easiest direction": {"r²SCAN": -1.9, "PBEsol": -0.9, "RPBE": 1.0, "spread": 2.9}, "perfect crystal": {"r²SCAN": -2.1, "PBEsol": -0.5, "RPBE": 0.2, "spread": 2.3}}}}, "structures": {"of": "Zr in place of Al, with one Al vacancy, at the boundary, relaxed in r²SCAN", "cell_A": [[6.8402, -4.8015, 0.0], [1.689, 9.603, 0.0], [0.0, 0.0, 28.1067]], "boundary_at_z_A": 14.05, "symbols": "Cu Cu Cu Cu Cu Cu Cu Cu Al Al Al Al Al Al Al Al Al Al Al Al Al Al Al Al Cu Cu Cu Cu Cu Cu Cu Cu Cu Cu Cu Cu Cu Cu Cu Cu Cu Cu Cu Cu Cu Cu Cu Cu Cu Cu Cu Cu Cu Cu Cu Cu Cu Cu Cu Cu Cu Cu Cu Cu Al Al Al Al Al Al Al Al Al Al Al Al Al Al Al Al Al Al Al Al Al Al Al Al Al Al Al Al Al Al Al Al Al Al Al Al Al Al Al Al Al Al Al Al Al Al Al Al Al Al Al Al Al Al Al Al Al Al Al Al Al Al Al Al Al Al Al Al Al Al Al Al Al Al Al Al Al Al Zr", "lowest_form_A": [[1.46, 2.08, 0.71], [7.63, 3.55, 1.82], [1.59, 2.34, 26.37], [3.09, 0.71, 27.65], [2.31, 6.88, 0.71], [8.48, 8.35, 1.82], [2.43, 7.14, 26.37], [3.93, 5.51, 27.65], [5.3, 4.05, 1.02], [6.82, 1.18, 1.32], [2.38, 4.43, 1.5], [3.8, 1.88, 1.7], [5.43, 0.67, 26.75], [0.71, 0.08, 27.03], [3.82, 3.08, 27.09], [7.02, 2.82, 27.39], [6.14, 8.85, 1.02], [7.67, 5.98, 1.32], [3.22, 9.23, 1.5], [4.64, 6.68, 1.7], [6.27, 5.47, 26.75], [1.55, 4.88, 27.03], [4.67, 7.88, 27.09], [7.87, 7.62, 27.39], [5.31, 0.3, 3.06], [3.79, 1.78, 4.25], [2.26, 3.23, 5.42], [8.45, 4.73, 6.59], [6.1, 1.4, 7.75], [4.58, 2.89, 8.92], [3.08, 4.34, 10.14], [0.75, 1.01, 11.31], [6.89, 2.52, 12.32], [5.4, 4.15, 13.6], [6.93, 2.63, 14.76], [0.81, 1.18, 15.88], [3.19, 4.49, 17.12], [4.76, 2.99, 18.26], [6.28, 1.56, 19.39], [0.08, 0.09, 20.63], [2.43, 3.42, 21.78], [3.94, 1.95, 22.94], [5.41, 0.52, 24.15], [7.76, 3.89, 25.31], [6.16, 5.1, 3.06], [4.63, 6.58, 4.25], [3.11, 8.04, 5.42], [9.3, 9.53, 6.58], [6.94, 6.2, 7.77], [5.43, 7.69, 8.93], [3.92, 9.14, 10.14], [1.53, 5.75, 11.31], [7.76, 7.41, 12.37], [6.24, 8.96, 13.65], [7.8, 7.53, 14.83], [1.62, 6.0, 15.85], [4.08, 9.26, 17.08], [5.6, 7.83, 18.25], [7.1, 6.35, 19.48], [0.93, 4.89, 20.64], [3.28, 8.23, 21.78], [4.78, 6.77, 22.94], [6.26, 5.33, 24.16], [8.6, 8.69, 25.3], [1.45, 2.06, 3.27], [3.83, 4.24, 3.69], [6.14, 2.62, 3.71], [8.46, 4.72, 4.02], [5.27, 0.24, 5.62], [7.61, 2.4, 5.95], [2.28, 0.77, 6.08], [4.61, 2.94, 6.37], [2.24, 3.19, 7.99], [3.75, 0.55, 8.33], [6.92, 3.73, 8.38], [0.75, 1.06, 8.74], [6.07, 1.36, 10.28], [0.73, 3.49, 10.6], [3.13, 1.86, 10.78], [5.43, 4.07, 11.03], [3.06, 4.2, 12.69], [7.78, 4.79, 12.99], [4.68, 1.77, 13.08], [1.45, 2.12, 13.4], [3.07, 0.76, 15.02], [1.41, 3.6, 15.68], [4.64, 3.03, 15.73], [7.09, 2.78, 17.3], [2.55, 2.04, 17.72], [0.09, 0.03, 18.09], [3.29, 4.54, 19.67], [0.95, 2.4, 19.98], [6.26, 4.01, 20.1], [3.94, 1.87, 20.38], [6.28, 1.64, 21.98], [4.78, 4.28, 22.34], [1.6, 1.09, 22.4], [7.76, 3.78, 22.75], [2.43, 3.48, 24.32], [7.75, 1.4, 24.6], [5.37, 3.0, 24.81], [3.08, 0.8, 25.08], [2.29, 6.86, 3.27], [4.68, 9.04, 3.69], [6.99, 7.42, 3.71], [9.31, 9.52, 4.02], [6.12, 5.05, 5.63], [8.45, 7.2, 5.96], [3.12, 5.57, 6.08], [5.46, 7.74, 6.38], [3.09, 7.99, 7.99], [4.59, 5.36, 8.33], [7.76, 8.53, 8.36], [1.59, 5.86, 8.73], [6.94, 6.2, 10.32], [1.59, 8.26, 10.58], [3.96, 6.66, 10.8], [6.25, 8.88, 11.07], [3.89, 9.01, 12.71], [8.7, 9.7, 13.49], [5.53, 6.59, 13.07], [2.32, 6.86, 13.31], [3.96, 5.58, 15.06], [2.46, 8.37, 15.42], [6.93, 5.13, 15.53], [5.49, 7.67, 15.75], [7.93, 7.4, 17.39], [5.5, 5.35, 17.76], [3.22, 6.96, 17.73], [0.96, 4.81, 18.16], [4.11, 9.35, 19.63], [1.77, 7.21, 20.0], [7.11, 8.9, 19.89], [4.76, 6.68, 20.39], [7.12, 6.46, 22.01], [5.66, 9.09, 22.26], [2.44, 5.9, 22.41], [8.61, 8.58, 22.75], [3.27, 8.29, 24.32], [8.6, 6.2, 24.6], [6.22, 7.8, 24.8], [3.92, 5.6, 25.08], [5.47, 0.4, 16.54]], "top_of_the_easiest_route_A": [[1.46, 2.08, 0.71], [7.63, 3.55, 1.82], [1.59, 2.34, 26.37], [3.09, 0.71, 27.65], [2.31, 6.88, 0.71], [8.48, 8.35, 1.82], [2.43, 7.14, 26.37], [3.93, 5.51, 27.65], [5.3, 4.05, 1.02], [6.82, 1.18, 1.32], [2.38, 4.43, 1.5], [3.8, 1.88, 1.7], [5.43, 0.67, 26.75], [0.71, 0.08, 27.03], [3.82, 3.08, 27.09], [7.02, 2.82, 27.39], [6.14, 8.85, 1.02], [7.67, 5.98, 1.32], [3.22, 9.23, 1.5], [4.64, 6.68, 1.7], [6.27, 5.47, 26.75], [1.55, 4.88, 27.03], [4.67, 7.88, 27.09], [7.87, 7.62, 27.39], [5.33, 0.3, 3.06], [3.82, 1.75, 4.24], [2.32, 3.21, 5.42], [8.51, 4.68, 6.52], [6.19, 1.35, 7.75], [4.68, 2.83, 8.91], [3.2, 4.28, 10.14], [0.84, 0.92, 11.12], [7.08, 2.6, 12.36], [5.59, 4.17, 13.63], [6.95, 2.62, 14.81], [0.85, 1.15, 15.94], [3.16, 4.5, 17.15], [4.66, 3.01, 18.28], [6.2, 1.58, 19.46], [0.03, 0.09, 20.65], [2.37, 3.44, 21.81], [3.89, 1.97, 22.97], [5.38, 0.53, 24.17], [7.74, 3.89, 25.32], [6.18, 5.09, 3.05], [4.66, 6.54, 4.22], [3.16, 8.0, 5.38], [9.36, 9.48, 6.57], [7.02, 6.15, 7.66], [5.53, 7.6, 8.82], [4.05, 9.07, 9.95], [1.71, 5.82, 11.3], [7.88, 7.27, 12.3], [6.32, 8.89, 13.58], [7.9, 7.38, 14.75], [1.68, 6.03, 15.92], [4.04, 9.25, 17.18], [5.56, 7.82, 18.37], [7.07, 6.35, 19.5], [0.86, 4.9, 20.63], [3.22, 8.23, 21.81], [4.73, 6.76, 22.98], [6.23, 5.33, 24.18], [8.59, 8.69, 25.32], [1.46, 2.05, 3.26], [3.85, 4.22, 3.67], [6.16, 2.61, 3.71], [8.5, 4.7, 3.99], [5.33, 0.22, 5.61], [7.66, 2.35, 5.92], [2.34, 0.74, 6.05], [4.67, 2.88, 6.37], [2.33, 3.15, 7.98], [3.86, 0.5, 8.24], [7.0, 3.68, 8.32], [0.82, 0.99, 8.62], [6.22, 1.34, 10.32], [0.88, 3.43, 10.59], [3.32, 1.73, 10.72], [5.58, 4.04, 11.01], [3.36, 4.59, 12.69], [8.23, 4.87, 13.28], [4.88, 1.72, 13.07], [2.47, -0.17, 14.8], [1.56, 3.6, 15.55], [6.0, 0.33, 15.56], [4.42, 2.81, 15.61], [7.0, 2.71, 17.32], [4.64, 0.55, 17.77], [2.33, 2.12, 17.83], [0.04, 0.01, 18.1], [3.2, 4.57, 19.68], [0.86, 2.42, 20.04], [6.2, 4.02, 20.12], [3.86, 1.9, 20.43], [6.22, 1.66, 22.02], [4.72, 4.3, 22.37], [1.55, 1.11, 22.43], [7.71, 3.78, 22.77], [2.4, 3.5, 24.33], [7.72, 1.41, 24.62], [5.36, 3.0, 24.82], [3.06, 0.8, 25.1], [2.3, 6.85, 3.26], [4.7, 9.02, 3.66], [7.01, 7.41, 3.7], [9.34, 9.5, 4.01], [6.16, 5.0, 5.59], [8.52, 7.16, 5.9], [3.18, 5.54, 6.06], [5.53, 7.69, 6.3], [3.16, 7.9, 7.9], [4.69, 5.28, 8.26], [7.88, 8.46, 8.36], [1.68, 5.79, 8.73], [7.04, 6.11, 10.21], [1.69, 8.25, 10.52], [4.08, 6.6, 10.67], [6.44, 8.75, 10.93], [4.01, 8.85, 12.35], [8.87, 9.52, 13.14], [5.62, 6.54, 12.98], [2.4, 7.0, 13.61], [4.11, 5.58, 15.17], [6.95, 5.06, 15.67], [5.68, 7.65, 15.88], [7.93, 7.47, 17.38], [5.45, 5.36, 17.82], [3.15, 6.99, 17.78], [0.84, 4.86, 18.08], [4.07, 9.36, 19.71], [1.7, 7.22, 20.02], [7.06, 8.84, 20.15], [4.7, 6.67, 20.44], [7.07, 6.45, 22.04], [5.56, 9.1, 22.37], [2.38, 5.91, 22.43], [8.56, 8.59, 22.77], [3.24, 8.3, 24.33], [8.57, 6.21, 24.62], [6.2, 7.8, 24.82], [3.9, 5.6, 25.1], [2.0, 2.13, 13.25]]}, "run_times": ["search for forms and paths on the learned potential PET-MAD (143 atoms): 3,929 s on 16 vCPUs (AMD EPYC).", "r²SCAN relaxations of forms, paths and saddles in the DFT code, 9 runs (143 atoms): 13 to 90 s each on one H100.", "force constants on the learned potential PET-MAD, from which DFT's optimiser starts, 7 runs (143 atoms): 56 to 204 s each on 8 vCPUs (AMD EPYC, Intel Xeon).", "search for forms and paths on the learned potential PET-MAD, 12 runs (95 to 143 atoms): 2 to 537 s each on 8 vCPUs (AMD EPYC, Intel Xeon).", "r²SCAN single point, with a search for lower electronic states, in the DFT code, 8 runs (143 atoms): 35 to 45 s each on one H100.", "PBEsol stresses of the perfect crystal, for its lattice, in the DFT code (6 atoms): 51 s on 16 vCPUs (AMD EPYC).", "PBEsol single point, with a search for lower electronic states, in the DFT code, 4 runs (143 atoms): 19 to 24 s each on one H100.", "RPBE stresses of the perfect crystal, for its lattice, in the DFT code (6 atoms): 49 s on 16 vCPUs (AMD EPYC).", "RPBE single point, with a search for lower electronic states, in the DFT code, 4 runs (143 atoms): 19 to 27 s each on one H100.", "r²SCAN single point, with a search for lower electronic states, in the DFT code (144 atoms): 30 s on one H200.", "PBEsol single point, with a search for lower electronic states, in the DFT code (144 atoms): 15 s on one H200.", "RPBE single point, with a search for lower electronic states, in the DFT code (144 atoms): 20 s on one H200.", "r²SCAN relaxations of forms, paths and saddles in the DFT code, 14 runs (95 atoms): 81 to 683 s each on 8 vCPUs (AMD EPYC 9755).", "r²SCAN single point, with a search for lower electronic states, in the DFT code, 6 runs (95 to 96 atoms): 247 to 592 s each on 8 vCPUs (AMD EPYC, AMD EPYC 9755).", "PBEsol single point, with a search for lower electronic states, in the DFT code, 3 runs (95 to 96 atoms): 120 to 158 s each on 8 vCPUs (AMD EPYC, AMD EPYC 9755).", "RPBE single point, with a search for lower electronic states, in the DFT code, 3 runs (95 to 96 atoms): 129 to 191 s each on 8 vCPUs (AMD EPYC, AMD EPYC 9755)."]}